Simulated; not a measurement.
{"formula": "AgPdSn2F11", "space_group": "C2/m", "property": "refractive index and optical absorption", "method": {"name": "r²SCAN by independent particles, moved to HSE06's gap, without excitons, local fields, phonons or spin–orbit coupling", "program": "dft", "known_error": "We have no test on magnets, and in our tests on 54 other crystals with direct gaps over 1.2 eV, it missed the refractive index measured below the gap by 3% on average."}, "notes": ["Spin–orbit coupling, which is left out, may change the gap and this spectrum.", "The onsets share the error of HSE06's gap. In our one test on a magnet of a 4d or 5d metal HSE06's gap was about 2 eV wider than the measured one, and in 44 magnetic insulators of 3d metals it missed by 0.7 eV on average.", "The remaining notes are on the crystal's structure and ground state.", "r²SCAN can choose the wrong magnetic order, or give one to a crystal that really has none."], "caution": "Some of these results are doubtful; see the notes after them.", "values": {"refractive_index_at_long_wavelengths": 1.57, "electronic_permittivity": 2.47, "refractive_index_at_589_nm": 1.62, "refractive_index_at_589_nm_by_polarisation": {"at 7° from c": 1.58, "along b": 1.61, "nearly perpendicular to the bc plane": 1.68}, "birefringence_at_long_wavelengths": 0.062, "birefringence_at_589_nm": 0.103, "abbe_number": null, "onset_of_direct_absorption_at_1_per_μm_eV": 2.6, "onset_above_band_gap_eV": 0.1, "onset_of_direct_absorption_at_10_per_μm_eV": 4.37, "direct_absorption_at_589_nm_per_μm": 0, "efficiency_of_an_ideal_solar_cell_0.5_μm_thick_by_direct_absorption_percent": 9.1}, "structure": {"cell": {"a": 9.207, "b": 6.917, "c": 7.738, "beta": 114.21}, "sites": [["Ag", "2a", 0, 0, 0], ["Pd", "2c", 0, 0, 0.5], ["Sn", "4i", 0.491, 0, 0.7629], ["F", "2d", 0, 0.5, 0.5], ["F", "4g", 0, 0.336, 0], ["F", "4i", 0.2587, 0, 0.666], ["F", "4i", 0.2802, 0, 0.1246], ["F", "8j", 0.0234, 0.215, 0.3084]], "relaxed_in": "r²SCAN", "starting_structure": "a calculated one from the Open Quantum Materials Database"}, "ground_state": {"method": "r²SCAN", "program": "dft", "energy_above_hull_meV_per_atom": 23, "magnetic_order": "antiferromagnetic"}, "notes_on_the_results": {"notes": ["Every transition is moved up by 1.65 eV, which makes the least direct gap 2.60 eV, as in HSE06. The band gap in HSE06 is 2.50 eV, and without phonons nothing is absorbed between the two.", "The transition across r²SCAN's least direct gap is forbidden or nearly so: its Kane energy 2|p|²/m is under 0.01 eV. No transition at that point up to 3.0 eV higher has a mean Kane energy of 1 eV.", "The polarisations' onsets lie close together: their spread, from where one reaches 1 per μm to where all do, is 0.06 eV.", "Up to 10 eV, the mean ε₂, smoothed, has 5 peaks, of which the lowest in energy and the most prominent are 0.63 at 2.8 eV, 0.60 at 4.4 eV, 1.4 at 7.5 eV and 1.4 at 9.0 eV.", "The mean index rises by 0.1360 from 656 to 486 nm, for an Abbe number of 4.6, which doesn't count, since the crystal absorbs at or near those wavelengths.", "Sunlight (AM1.5G) offers 6.2 mA/cm² above the band gap of 2.50 eV, of which a film 500 nm thick on a mirror, with no reflection at its front, absorbs 4.5 by direct transitions. With only the radiative loss of a perfect absorber with that gap, a film's efficiency would be 9.1%. That is as uncertain as the absorption near the edge.", "The shift exceeds the gap that it corrects, so the strength of the absorption near the edge is uncertain. Where that absorption is strong, the index is uncertain too, even at long wavelengths. In a magnet one shift for all transitions is crude, and those within an ion's own shell, which colour many such crystals, are missing.", "The remaining notes are on the crystal's structure and ground state.", "Without a U, the gap in r²SCAN of a compound with moments on an open d shell can be several times too narrow."]}, "run_times": {"this_property": ["HSE06 single point with band energies (30 atoms, 18 k-points, bands at 5 k-points, spin-polarised): 1.8 min on 16 vCPUs (AMD EPYC).", "r²SCAN single point with independent-particle optics, 2 runs (30 atoms, 96 k-points, spin-polarised): 36 s (1 k-point for the optics, 49 empty bands) and 18 min (104 empty bands) on 16 vCPUs (AMD EPYC).", "Together these used 5.5 vCPU-hours."]}}